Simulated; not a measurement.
{"formula": "BaTeS3", "space_group": "Pnma", "property": "Seebeck coefficient against doping and temperature", "of": {"carriers": "holes"}, "method": {"name": "Boltzmann equation at a constant relaxation time, on r²SCAN's bands with spin–orbit coupling and without rVV10", "program": "The DFT code and BoltzTraP2 26.3.1", "known_error": "In our only tests with gaps over 1 eV in r²SCAN, on three oxides and TiCoSb, whose gaps reach 2.2 eV, it fell short of all 14 measured coefficients, typically by a third. Our checks add no k-points between the lines that a note describes, so a value can occasionally be off by several times what they show, above all where many bands cross near an edge, as in a supercell."}, "notes": ["Each mass is that of one parabolic band with as many holes and the same conductivity or Seebeck coefficient.", "The values without an axis are for grains of all orientations side by side.", "While one sign of carrier conducts, the coefficient depends on how the relaxation time changes with energy, and not on its length. The second set of values has scattering in proportion to the density of states, which in doped crystals missed measurements by more, nearly always falling short, and sometimes had the wrong sign.", "The highest power factor is sought among the dopings of 10¹⁷ to 10²¹ per cm³ that give the coefficient the carriers' own sign, and leave the Fermi level within 0.5 eV of the gap.", "Doping only moves the Fermi level in the static crystal's bands, which is crude at 10²¹ per cm³. Phonon drag and polarons are left out, and whether the crystal can be so doped or so heated isn't calculated.", "The remaining notes are on the crystal's structure and ground state.", "The gap in r²SCAN+rVV10 is typically 20 to 30% too narrow, by our tests."], "values": {"net_doping_per_cm3": [1e+18, 1e+19, 1e+20, 1e+21], "seebeck_coefficient_microvolt_per_K": {"300 K": [620, 422, 231, 76], "600 K": [708, 510, 314, 132], "900 K": [757, 558, 361, 171]}, "seebeck_coefficient_with_scattering_by_density_of_states_microvolt_per_K": {"300 K": [562, 365, 177, 32], "600 K": [653, 455, 260, 86], "900 K": [710, 512, 315, 133]}, "seebeck_coefficient_by_axis_microvolt_per_K": {"a": {"300 K": [662, 465, 277, 142], "600 K": [794, 596, 400, 212], "900 K": [838, 640, 442, 244]}, "b": {"300 K": [619, 422, 230, 70], "600 K": [704, 505, 309, 125], "900 K": [753, 554, 357, 168]}, "c": {"300 K": [616, 418, 226, 66], "600 K": [693, 495, 298, 110], "900 K": [730, 532, 334, 138]}}, "conductivity_over_relaxation_time_1e18_per_ohm_m_s": {"300 K": [0.022, 0.22, 2.2, 17], "600 K": [0.017, 0.17, 1.7, 14], "900 K": [0.014, 0.14, 1.3, 12]}, "conductivity_over_relaxation_time_by_axis_1e18_per_ohm_m_s": {"a": {"300 K": [0.0044, 0.044, 0.44, 5.7], "600 K": [0.0057, 0.057, 0.58, 6.7], "900 K": [0.0068, 0.068, 0.69, 7.4]}, "b": {"300 K": [0.026, 0.26, 2.5, 19], "600 K": [0.02, 0.19, 1.9, 15], "900 K": [0.015, 0.15, 1.5, 13]}, "c": {"300 K": [0.037, 0.36, 3.5, 25], "600 K": [0.026, 0.26, 2.5, 19], "900 K": [0.019, 0.19, 1.8, 15]}}, "undoped_seebeck_coefficient_microvolt_per_K": {"900 K": -42}, "undoped_seebeck_coefficient_with_scattering_by_density_of_states_microvolt_per_K": {"900 K": -355}, "undoped_seebeck_coefficient_by_axis_microvolt_per_K": {"a": {"900 K": null}, "b": {"900 K": -415}, "c": {"900 K": 530}}, "undoped_conductivity_over_relaxation_time_1e18_per_ohm_m_s": {"900 K": 2.3e-05}, "undoped_conductivity_over_relaxation_time_by_axis_1e18_per_ohm_m_s": {"a": {"900 K": 1.1e-05}, "b": {"900 K": 3.7e-05}, "c": {"900 K": 2.2e-05}}, "undoped_carriers_of_each_sign_per_cm3": {"900 K": 820000000000000.0}, "fermi_level_below_the_valence_band_top_eV": {"300 K": [-0.12, -0.06, 0.0, 0.11], "600 K": [-0.31, -0.19, -0.07, 0.08], "900 K": [-0.52, -0.34, -0.16, 0.04]}, "conductivity_mass_in_electron_masses": {"300 K": [1.3, 1.3, 1.3, 1.7], "600 K": [1.7, 1.7, 1.7, 2.0], "900 K": [2.1, 2.1, 2.1, 2.4]}, "seebeck_mass_in_electron_masses": {"300 K": [2.7, 2.7, 2.7, 2.6], "600 K": [2.6, 2.6, 2.6, 2.6], "900 K": [2.6, 2.6, 2.6, 2.5]}, "highest_power_factor_over_relaxation_time_1e10_W_per_m_K2_s": {"300 K": 13, "600 K": 26, "900 K": 34}, "doping_at_that_power_factor_per_cm3": {"300 K": 3e+20, "600 K": 6e+20, "900 K": 9e+20}, "seebeck_coefficient_at_that_power_factor_microvolt_per_K": {"300 K": 153, "600 K": 171, "900 K": 177}, "gap_of_these_bands_eV": 2.11}, "structure": {"cell": {"a": 7.435, "b": 6.912, "c": 10.981}, "sites": [["Ba", "4c", 0.245, 0.25, 0.0869], ["Te", "4c", 0.4767, 0.25, 0.7552], ["S", "4c", 0.1309, 0.25, 0.5556], ["S", "8d", 0.1232, 0.514, 0.8416]], "relaxed_in": "r²SCAN+rVV10", "starting_structure": "a calculated one from the Materials Project"}, "ground_state": {"method": "r²SCAN+rVV10", "program": "dft", "energy_above_hull_meV_per_atom": 0, "magnetic_order": "none"}, "notes_on_the_results": {"notes": ["The bands have a gap of 2.11 eV, against a gap of 2.14 eV without spin–orbit coupling.", "Within 0.3 eV of their top, the valence bands have maxima at a point near k = (0, 0.43, 0) (2 valleys) and at the zone-boundary point k = (0.5, 0.5, 0) (one valley, 0.18 eV lower). Here k is in the reciprocal axes of the conventional cell. Valleys with a barrier of under 15 meV between them count as one. Where two bands cross, the interpolation can make the crossing look like a valley.", "The sums count the calculated bands' states within 1.2 eV of the band edges, with BoltzTraP2's limit on the Fermi function's argument (fd._FD_XMAX) set to 60. For the second set, our script finds the mean squared velocity at each energy in bins of 0.005 meV, on up to eight randomly shifted k-meshes.", "BoltzTraP2 interpolated the bands from 409 k-points that symmetry leaves distinct, and misses further points near the edges by about 2 meV. The crystal's lattice planes lie up to 11.0 Å apart, so each k-point near a band edge was put on a line of 12 across the zone, at right angles to those planes. As a check, the sums were repeated with lines of half as many, and with a Fourier series that is smoother from one line to the next, each time with other random shifts. That changes the given tables of Seebeck coefficients and conductivities by 4% or less, with a coefficient's size taken as at least 86 μV/K and at most 500. Any that it changes by over 5%, or doesn't give, is null, as is an axis's coefficient wherever its conductivity is. So is any mass or power factor that rests on one, or itself changes by over 10%, or whose best doping isn't settled.", "The undoped values hang on the gap, and the coefficient above all on the assumption that electrons and holes have the same relaxation time. At 900 K they hold only for a perfect crystal, since a real one's defects can outnumber so few carriers. At 300 and 600 K so few carriers cross the gap that they aren't given."]}, "run_times": {"this_property": ["r²SCAN single point, 2 runs (20 atoms): 11 s (24 k-points) and 19 s (72 k-points) on 4 vCPUs (AMD EPYC).", "r²SCAN single point with band energies, 2 runs (20 atoms, 24 k-points): 7 s (bands at 16 k-points) and 10 s (bands at 44 k-points) on 16 vCPUs (AMD EPYC).", "r²SCAN single point with band energies (20 atoms, 24 k-points, bands at 14 k-points): 16 s on 4 vCPUs (AMD EPYC).", "r²SCAN+SOC single point with band energies, 3 runs (20 atoms, 24 k-points): from 25 s (bands at 20 k-points) to 2.0 min (bands at 115 k-points) on 16 vCPUs (AMD EPYC), summing to 3.6 min.", "r²SCAN+SOC single point with band energies, 2 runs (20 atoms, 24 k-points): 2.4 min (bands at 122 k-points) and 4.7 min (bands at 121 k-points) on 16 vCPUs (Intel Xeon).", "BoltzTraP2, band interpolation and Boltzmann transport, 3 runs (20 atoms, 22 bands): from 16 s (336 irreducible k-points) to 19 s (409 irreducible k-points) on 4 vCPUs (AMD EPYC), summing to 53 s.", "BoltzTraP2, band interpolation and search for valleys (20 atoms, 22 bands, 172 irreducible k-points): 3 s on 4 vCPUs (AMD EPYC).", "Together these used 3.0 vCPU-hours."]}}